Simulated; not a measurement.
{"reaction": "MoCl4 → MoCl3 + Cl", "what": "Loss of Cl from molybdenum tetrachloride as a radical, in the gas", "about": "Each species is calculated as one uncharged molecule in vacuum, in its lowest form found, whatever its form in a real solid, liquid or vapour. Molecules are chosen to fill series, and some have never been made.", "series": ["Loss of Cl from MCl4 as a radical, in the gas", "Loss of X from MoX4 as a radical, in the gas", "Loss of Cl from MoClₙO₄₋ₙ as a radical, in the gas", "Loss of Cl from MoClₙ as a radical, in the gas"], "method": {"program": "The DFT code, in Gaussian basis sets, with all electrons and scalar relativity (X2C).", "structures": "Shapes, conformers and spins were searched with the learned potential OrbMol-v2. The lowest few of each spin were then relaxed in PBE0-D3(BJ), which also gave the harmonic vibrations. That used x2c-TZVPPall on C and H, and the energies' basis on other atoms.", "energies": "Single points on those structures, each with a search for lower electronic states, in x2c-TZVPPall (quadruple zeta from K on) with added diffuse functions, and with no counterpoise correction. Open shells are unrestricted, and so is a singlet where that lowers it. Each species has the spin that is lowest in ωB97M-V, which is the main method. ωB97M(2) is a double hybrid. Its second-order term can fail badly for a partly filled d shell, above all in the first row.", "CCSD(T)": "On restricted Hartree–Fock orbitals, in x2c-TZVPPall, plus MP2's change on going to x2c-QZVPPall with added diffuse functions. Hf to Hg instead have cc-pwCVTZ-PP and cc-pwCVQZ-PP, with core potentials. The valence is correlated, with any shells just under it, and the rest is frozen. It isn't extrapolated to a complete basis.", "thermal_terms": "An ideal gas at 1 bar, of rigid rotors with PBE0-D3(BJ)'s unscaled harmonic vibrations. The entropy of modes under about 100 cm⁻¹ is damped by Grimme's formula. Only one conformer counts, so entropies and free energies of floppy molecules are rough. All the methods share these terms, and the spin–orbit shift.", "charges_and_bond_orders": "Intrinsic charges and spin populations come from the DFT code's own form of intrinsic atomic orbitals, and bond orders are Wiberg–Mayer indices in similar orbitals.", "spin_orbit_coupling": "Its shift is that of self-consistent two-component PBE0, in a triple-zeta basis with spin–orbit core potentials on heavy atoms. A light degenerate radical has its first-order lowering instead, and a free F, Cl or Br atom has its hydride's shift plus that lowering (an atom's from the DFT code's built-in PBE atom)."}, "check_against_measurements": "On 30 measured transition metals' bond enthalpies (nearly all to F, Cl or methyl, and none of them to Zr or Hf), ωB97M-V is off by a mean of 18 kJ/mol (4.8%), and passes the marks that were set beforehand. Its changes between like molecules are 23% off, and 47 of the 49 clear ones have the right sign. The other methods' mean errors are PBE0-D3(BJ) 3.7%, r²SCAN-D4 6.2%, ωB97M(2) 5.3%, CCSD(T) 3.8% on 25. CCSD(T)'s leaves out 1 case with a free Cu atom or opposed spins, withheld by a rule made after this check showed that such values can be far off.", "check_of_the_search": "Of 139 random reactions that were searched again, with 2.5 times the effort and other random starts, 0 of 263 species and 2 of 32 saddles came out over 4 kJ/mol lower. The largest fall in a barrier was 41 kJ/mol (13%). The reaction enthalpies moved by a mean of 0.1 kJ/mol (0.04%). That leaves out 1 whose repeat hadn't ended.", "products_less_reactants": {"enthalpy_at_298_K_kJ_per_mol": {"ωB97M-V": 322.0, "PBE0-D3(BJ)": 333.4, "r²SCAN-D4": 355.9, "ωB97M(2)": 331.5, "CCSD(T)": 319.0}, "agreement": "The 5 values agree on its sign. They span 37 kJ/mol, or 11% of ωB97M-V's.", "its_parts_kJ_per_mol": {"ωB97M-V electronic energy": 327.8, "spin–orbit shift": -3.6, "PBE0-D3(BJ) zero-point energy": -3.9, "heating to 298 K": 1.7}, "PBE0-D3(BJ)_entropy_at_298_K_J_per_mol_K": 137, "ωB97M-V_Gibbs_energy_at_1_bar_kJ_per_mol": {"298 K": 281, "500 K": 252, "700 K": 224}, "D3(BJ)_dispersion's_part_of_PBE0's_value_kJ_per_mol": 9.2}, "the_broken_bond_in_PBE0-D3(BJ)": {"ligand": "Cl", "distances_Å": {"Mo–Cl": 2.228}, "bond_order": 1.01, "relaxed_force_constant_N_per_m": 279, "ligand's_intrinsic_charge_e": -0.28, "ligand's_Bader_charge_e": -0.47, "electronic_energy_to_part_the_unrelaxed_fragments_kJ_per_mol": 367, "their_relaxation_afterwards_kJ_per_mol": {"the rest": -28, "the ligand": 0}}, "ceilings_on_the_rate": {"method": "A rough ceiling, as no path was searched: the equilibrium constant, times the rate at which the two products would rejoin if every collision of hard spheres 5 Å across did so, and at most kT/h. A barrier to rejoining, a change of spin or the need to line up makes the real rate lower, perhaps by powers of ten. It's the forward rate alone, in the high-pressure limit, so a small molecule at a reactor's pressure can be far slower, and a surface far faster. The rates aren't checked against measurements, and an error of 10 kJ/mol changes one 8-fold at 300 °C. The methods share their entropies, whose error can be tenfold too, and isn't in the spread.", "200 °C": {"log10_of_the_rate_per_s": {"ωB97M-V": -18.4, "PBE0-D3(BJ)": -19.7, "r²SCAN-D4": -22.2, "ωB97M(2)": -19.5, "CCSD(T)": -18.1}, "spread_across_methods_in_powers_of_ten": 4.1, "in_ωB97M-V": {"set_by": "the products' parting", "ΔH_kJ_per_mol": 322, "log10_of_the_prefactor_of_exp(−ΔH/RT)_per_s": 17.1}}, "300 °C": {"log10_of_the_rate_per_s": {"ωB97M-V": -12.2, "PBE0-D3(BJ)": -13.3, "r²SCAN-D4": -15.3, "ωB97M(2)": -13.1, "CCSD(T)": -12.0}, "spread_across_methods_in_powers_of_ten": 3.4, "in_ωB97M-V": {"set_by": "the products' parting", "ΔH_kJ_per_mol": 322, "log10_of_the_prefactor_of_exp(−ΔH/RT)_per_s": 17.1}}, "400 °C": {"log10_of_the_rate_per_s": {"ωB97M-V": -7.9, "PBE0-D3(BJ)": -8.8, "r²SCAN-D4": -10.5, "ωB97M(2)": -8.6, "CCSD(T)": -7.7}, "spread_across_methods_in_powers_of_ten": 2.9, "in_ωB97M-V": {"set_by": "the products' parting", "ΔH_kJ_per_mol": 322, "log10_of_the_prefactor_of_exp(−ΔH/RT)_per_s": 17.1}}}, "species": [{"species": "MoCl4", "name": "molybdenum tetrachloride", "formula": "Cl4Mo", "spin": "triplet", "⟨S²⟩_in_ωB97M-V": 2.01, "spins_tried": ["singlet", "triplet"], "electronic_energies_of_other_low_spins_over_this_one_kJ_per_mol": {"broken-symmetry singlet (a mixture of spins, with ⟨S²⟩ = 1.00 in ωB97M-V)": {"ωB97M-V": 30.9, "PBE0-D3(BJ)": 34.4, "r²SCAN-D4": 39.8, "ωB97M(2)": 31.2}}, "starts_relaxed": {"by the learned potential": 22, "by DFT, until clearly higher": 10}, "in_PBE0-D3(BJ)": {"bonds_to_the_centre": [{"ligand": "Cl", "count": 4, "distances_Å": {"Mo–Cl": 2.228}, "bond_order": 1.01, "relaxed_force_constant_N_per_m": 279, "ligand's_intrinsic_charge_e": -0.28}], "angles_degrees": {"Cl–Mo–Cl": [109, 110]}, "centre's_charge_e": {"intrinsic": 1.14, "Bader": 1.87}, "centre's_intrinsic_spin_population": 1.71, "dipole_moment_D": 0.0, "highest_filled_level_eV": -7.31, "orbital_gap_eV": 3.83, "zero_point_energy_kJ_per_mol": 13.1, "entropy_at_298_K_J_per_mol_K": 372, "strongest_harmonic_infrared_bands_[cm⁻¹,km/mol]": [[439, 296]], "atoms_Å": "Mo 0.000 0.000 0.000; Cl -0.144 1.817 -1.281; Cl -1.178 0.308 1.866; Cl 2.133 -0.372 0.525; Cl -0.811 -1.754 -1.109"}}, {"species": "MoCl3", "name": "molybdenum trichloride", "formula": "Cl3Mo", "spin": "quartet", "⟨S²⟩_in_ωB97M-V": 3.764, "spins_tried": ["doublet", "quartet"], "electronic_energies_of_other_low_spins_over_this_one_kJ_per_mol": {"broken-symmetry doublet (a mixture of spins, with ⟨S²⟩ = 1.70 in ωB97M-V)": {"ωB97M-V": 62.2, "PBE0-D3(BJ)": 64.0, "r²SCAN-D4": 52.4, "ωB97M(2)": 66.1}}, "starts_relaxed": {"by the learned potential": 22, "by DFT, until clearly higher": 10}, "in_PBE0-D3(BJ)": {"bonds_to_the_centre": [{"ligand": "Cl", "count": 3, "distances_Å": {"Mo–Cl": 2.239}, "bond_order": 0.98, "relaxed_force_constant_N_per_m": 265, "ligand's_intrinsic_charge_e": -0.34}], "angles_degrees": {"Cl–Mo–Cl": [120]}, "centre's_charge_e": {"intrinsic": 1.01, "Bader": 1.56}, "centre's_intrinsic_spin_population": 2.93, "dipole_moment_D": 0.0, "highest_filled_level_eV": -7.32, "orbital_gap_eV": 3.84, "zero_point_energy_kJ_per_mol": 9.2, "entropy_at_298_K_J_per_mol_K": 345, "strongest_harmonic_infrared_bands_[cm⁻¹,km/mol]": [[444, 205]], "atoms_Å": "Mo 0.000 0.000 0.000; Cl 1.076 -1.311 -1.461; Cl 0.026 2.223 -0.260; Cl -1.102 -0.912 1.721"}}, {"species": "Cl", "name": "chlorine atom", "formula": "Cl", "smiles": "[Cl]", "spin": "doublet", "⟨S²⟩_in_ωB97M-V": 0.752}], "run_times": ["search over shapes, conformers and spins, with the learned potential OrbMol-v2, 2 runs (4 to 5 atoms): 19 to 20 s each on 4 vCPUs (AMD EPYC, Intel Xeon).", "PBE0-D3(BJ) relaxations and vibrations, in the DFT code, 3 runs (1 to 5 atoms): 5 to 2,318 s each on 4 vCPUs (AMD EPYC, Intel Xeon).", "single points in four functionals, with PBE0's charges and bond orders, in the DFT code, 5 runs (1 to 5 atoms): 7 to 195 s each on 4 vCPUs (AMD EPYC, Intel Xeon).", "PBE0 single points without and with spin–orbit coupling, in the DFT code, 3 runs (2 to 5 atoms): 3 to 93 s each on 4 vCPUs (AMD EPYC).", "CCSD(T) in a triple-zeta basis, and MP2 in a quadruple-zeta one, in the DFT code, 2 runs (4 to 5 atoms): 115 to 303 s each on 8 vCPUs (AMD EPYC).", "CCSD(T) in a triple-zeta basis, and MP2 in a quadruple-zeta one, in the DFT code (1 atoms): 4 s on 4 vCPUs (AMD EPYC).", "PBE0-D3(BJ) single points of the two unrelaxed fragments, in the DFT code (4 atoms): 8 s on 4 vCPUs (AMD EPYC)."]}